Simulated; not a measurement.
{"formula": "CaAg4Al2", "space_group": "I4/mmm", "property": "optical response and colour of a metal", "method": {"name": "r²SCAN", "program": "dft", "known_error": "In our tests on 21 metals, its reflectance near 633 nm missed the measured one by 4 percentage points in the median, but by 19 to 28 in copper, TiN and AuAl₂, and in an earlier test by 38 in VN."}, "notes": ["The spectrum is that of independent particles, without local fields or spin–orbit coupling. The free electrons' damping isn't calculated, but taken as 0.1 eV. The transitions between bands are smeared by 0.1 eV, and their lifetimes, which would smooth peaks and dips, are left out.", "A reflectance is a flat surface's at normal incidence, and the colour is that of its mirror reflection in daylight. They and ε are means over polarisations. The film is free-standing and has that mean ε, and the sunlight is AM1.5G. The sphere is far smaller than the wavelength, and a value for a range is a mean over photon energy. The dip is the lowest clear local minimum from 390 to 750 nm, and its place is only rough.", "r²SCAN puts the filled d bands of Ag too high, so any transitions from them begin too low, in a true metal by some tenths of an eV.", "The lowest plasmon is taken as the first energy at which ε₁ rises through zero with an ε₂ under 2, or under 5 if that zero is sharp. The strongest peak of energy loss can lie far higher. Over 8 eV ε₁ often grazes zero, so the plasmon can be many eV wide, and another zero could have counted. Its energy hasn't been tested against measurement."], "structure": {"cell": {"a": 6.91, "c": 5.431}, "sites": [["Ca", "2a", 0, 0, 0], ["Ag", "8h", 0.3006, 0.3006, 0], ["Al", "4d", 0, 0.5, 0.25]], "relaxed_in": "r²SCAN", "starting_structure": "a calculated one from the Alexandria database"}, "values": {"unscreened_plasma_energy_of_free_electrons_eV": 5.68, "least_unscreened_plasma_energy_over_polarisations_eV": 5.04, "polarisation_of_plasmon_and_onset": "across c", "lowest_plasmon_eV": 10.65, "interband_onset_eV": null, "reflectance_percent": {"450 nm": 65, "550 nm": 60, "633 nm": 65, "650 nm": 66}, "permittivity_at_633_nm": {"ε1": -9.7, "ε2": 17}, "dip_in_reflectance": {"wavelength_nm": 530, "reflectance_percent": 60}, "interband_ε2": {"0.5 eV": 65, "0.75 eV": 56, "1 eV": 29, "1.25 eV": 22, "1.5 eV": 24, "2 eV": 16, "3 eV": 8.8, "5 eV": 4.1}, "plasmonic_quality_−ε1/ε2_at_633_nm": 0.57, "colour_CIELAB": {"L*": 83, "a*": 4, "b*": -3, "C*": 4}, "sunlight_absorbed_by_an_opaque_piece_percent": 31, "daylight_through_a_10_nm_film_percent": 26, "width_of_hyperbolic_range_eV": 0.0, "absorption_of_a_small_sphere_in_water_um2_per_um3": {"400 to 700 nm": 18, "700 to 1350 nm": 4.5}, "mean_interband_ε2_from_800_to_2500_nm": 38}, "ground_state": {"method": "r²SCAN", "program": "dft", "energy_above_hull_meV_per_atom": 14, "magnetic_order": "none"}, "notes_on_the_results": {"notes": ["The free electrons' plasma energy is 5.68 eV (6.0 across c and 5.0 along c). The plasmon is given for light polarised across c, where the crystal conducts best. With the transitions between bands, the lowest plasmon lies at 10.65 eV, where that polarisation's ε₁ rises through zero and ε₂, with the free electrons' part, is 1.3.", "For light polarised across c, the ε₂ of the transitions between bands is already over 1 at 0.3 eV, the lowest energy that is looked at, so no onset is given. A clear window, in which it stays under 1 just above the plasmon, is looked for only where the plasmon lies under 5 eV.", "The absorption of a small sphere of it in water has no strong, clear peak between 0.5 and 5 eV, but rises to 123 μm² per μm³ by 5 eV. The sphere's plasmon needs ε₁ near −3.5 and a small ε₂."]}, "run_times": {"this_property": ["r²SCAN single point with independent-particle optics (7 atoms, 8×8×8 k-mesh, 92 bands, k·p interpolation between the k-points): 51 s on 4 vCPUs (AMD EPYC)."]}}